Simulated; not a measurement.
{"formula": "AgTa3O8", "space_group": "Ibam", "property": "lattice thermal conductivity", "of": {"temperature_K": 600}, "method": {"name": "the phonons' Boltzmann equation with three-phonon, four-phonon and isotope scattering, and wave-like tunnelling between branches, on forces from r²SCAN", "program": "The DFT code, phono3py 4.13 and FourPhonon 1.3, with our own scripts for the force constants", "known_error": "In our test of r²SCAN near 300 K on 7 crystals with such strongly damped phonons, it was typically a factor of 1.4 from the measured value, and mostly too low."}, "notes": ["The crystal is taken as perfectly ordered, and any mixing of its elements on one kind of site, as in a solid solution, would usually lower the conductivity, and greatly if their masses differ widely.", "The conductivity is a mean over directions, for the perfect lattice as it is at 0 K, whether or not that survives to this temperature.", "The force constants were fitted to the forces in 58 randomly displaced supercells, with Born charges found by perturbation theory with r²SCAN.", "The strongest bonds set the cubic forces' share, which says little of a loosely held atom.", "The carriers' medians are weighted by the heat that each mode carries, and that of the free path needn't be the product of the other two. These medians follow whichever modes still carry the heat, so more scattering can raise them.", "Branches are counted from the lowest at each wavevector.", "The phonons' mesh has 210 wavevectors, and a listed mode's share of the heat is that of all its equivalent wavevectors together. The modes nearest Γ also stand for the longer waves that the mesh misses, so their shares, and those of the lowest frequencies, depend on the mesh. The four-phonon rates are sampled at random, so the lifetime and share of a mode that is scattered mostly that way can be far off.", "Tunnelling between branches is in the conductivity, and is left out of the shares of the heat and of the medians.", "An element's sites are numbered in the order in which the structure lists them.", "Wavevectors q are in the reciprocal axes of the conventional cell.", "The values leave out spin–orbit coupling.", "The remaining notes are on the crystal's structure and ground state.", "r²SCAN puts Cu's and Ag's filled d levels too high, so such a compound's gap is typically 0.8 to 1.5 eV too narrow, and can close."], "caution": "Some of these results are doubtful; see the notes after them.", "values": {"conductivity_W_per_m_K": 2.2, "conductivity_by_axis_W_per_m_K": {"a": 2.4, "b": 2.0, "c": 2.1}, "isotopically_pure_conductivity_W_per_m_K": 2.2, "conductivity_in_100_nm_grains_W_per_m_K": 2.1, "conductivity_by_axis_within_one_100_nm_grain_W_per_m_K": {"a": 2.3, "b": 1.9, "c": 2.1}, "frequency_below_which_heat_is_carried_in_100_nm_grains_cm-1": {"50%": 138, "90%": 711}, "percent_of_heat_by_the_lowest_three_branches_in_100_nm_grains": 23, "lattice_thermal_diffusivity_mm2_per_s": 0.63, "isochoric_heat_capacity_MJ_per_m3_K": 3.43, "heat_carriers": {"median_free_path_nm": 1.0, "median_speed_km_per_s": 2.5, "median_lifetime_ps": 0.57, "percent_of_heat_capacity_that_carries_half_the_heat": 6.9}, "frequency_below_which_heat_is_carried_cm-1": {"50%": 127, "90%": 704}, "percent_of_heat_by_frequency_cm-1": {"0 to 100": 41, "100 to 200": 20, "200 to 300": 8, "300 to 400": 7, "400 to 500": 3, "500 to 600": 3, "600 to 700": 7, "700 to 800": 9, "over 800": 2}, "percent_of_heat_by_branch": {"1": 9, "2": 12, "3": 4, "4": 0, "5": 5, "6": 2, "7 to 72": 66}, "modes_that_carry_the_most_heat": [{"branch": 5, "at": "q = (0, 1/3, 0)", "equivalent_wavevectors": 2, "frequency_cm-1": 62, "speed_km_per_s": 5.1, "lifetime_ps": 5.4, "percent_of_heat": 4.3}, {"branch": 2, "at": "q = (1/5, 1/3, 0)", "equivalent_wavevectors": 4, "frequency_cm-1": 42, "speed_km_per_s": 2.6, "lifetime_ps": 7.6, "percent_of_heat": 2.3}, {"branch": 2, "at": "q = (1/5, 0, 0)", "equivalent_wavevectors": 2, "frequency_cm-1": 33, "speed_km_per_s": 3.4, "lifetime_ps": 7.2, "percent_of_heat": 2.1}, {"branch": 2, "at": "q = (0, 0, 1/7)", "equivalent_wavevectors": 2, "frequency_cm-1": 19, "speed_km_per_s": 2.5, "lifetime_ps": 19, "percent_of_heat": 2.0}, {"branch": 3, "at": "q = (0, 0, 1/7)", "equivalent_wavevectors": 2, "frequency_cm-1": 38, "speed_km_per_s": 4.7, "lifetime_ps": 5.2, "percent_of_heat": 1.9}, {"branch": 1, "at": "q = (1/5, 0, 0)", "equivalent_wavevectors": 2, "frequency_cm-1": 25, "speed_km_per_s": 2.5, "lifetime_ps": 10, "percent_of_heat": 1.6}, {"branch": 1, "at": "q = (0, 1/3, 1/7)", "equivalent_wavevectors": 4, "frequency_cm-1": 32, "speed_km_per_s": 2.5, "lifetime_ps": 5.4, "percent_of_heat": 1.6}, {"branch": 1, "at": "q = (1/5, 0, 1/7)", "equivalent_wavevectors": 4, "frequency_cm-1": 36, "speed_km_per_s": 2.9, "lifetime_ps": 4.2, "percent_of_heat": 1.4}], "heat_capacity_weighted_anharmonic_linewidth_percent_of_frequency": 7.2, "cubic_forces_at_classical_thermal_displacements_percent_of_harmonic": 16, "four_phonon_percent_of_heat_carrying_phonons_scattering": 18, "tunnelling_percent_of_conductivity": 48}, "structure": {"cell": {"a": 7.283, "b": 10.523, "c": 6.956}, "sites": [["Ag", "4a", 0, 0, 0.25], ["Ta", "4b", 0.5, 0, 0.25], ["Ta", "8j", 0.2412, 0.2672, 0], ["O", "8j", 0.0066, 0.8242, 0], ["O", "8j", 0.1199, 0.4342, 0], ["O", "16k", 0.1891, 0.3545, 0.2961]], "relaxed_in": "r²SCAN", "starting_structure": "a calculated one from the Materials Project"}, "ground_state": {"method": "r²SCAN", "program": "dft", "energy_above_hull_meV_per_atom": 10, "magnetic_order": "none"}, "notes_on_the_results": {"notes": ["The conductivity would be 14% higher without four-phonon scattering, and unchanged in the relaxation-time approximation.", "Our own correction for the longest sound waves, which phono3py's mesh samples poorly, gives 5% of the conductivity.", "The grains' walls are taken to scatter every phonon. The conductivity in grains includes 1.0 W/(m K) of tunnelling, which was calculated again with the walls' scattering added to the modes' widths. The values by axis within one grain include tunnelling.", "Tunnelling isn't calculated again for the mean values without four-phonon scattering and with one isotope of each element, but is held at 1.0 W/(m K).", "By the fitted force constants, the lowest optical mode at Γ is 58 cm⁻¹, moving the atoms mostly along c, with 86% of its kinetic energy on Ag and 12% on Ta; and the lowest mode of the waves that double the cell, at q = (0, 1/2, 1/2), is 49 cm⁻¹, with 52% of its kinetic energy on Ta (38% on Ta2 and 13% on Ta1) and 42% on Ag. A mode can be low because its atoms are heavy, so these shares needn't show which atom is held most loosely.", "At 600 K its phonons are strongly damped. Heat then also shifts their frequencies, which is left out, and can change the value by a third or more.", "A separate calculation of its harmonic spectrum, by frozen waves, found no imaginary mode at its own wavevectors."]}, "run_times": {"this_property": ["Drawing of randomly displaced supercells: 2 s on 4 vCPUs (AMD EPYC).", "r²SCAN single point, 48 runs: from 9 s (120 atoms, 2 k-points) to 31 s (120 atoms, 2×2×2 k-mesh) on 16 vCPUs, summing to 12 min.", "r²SCAN single point, 14 runs: from 17 s (72 atoms, 4 k-points) to 27 s (96 atoms, 2 k-points) on 4 vCPUs (AMD EPYC), summing to 5.3 min.", "r²SCAN DFPT permittivity and Born charges with their ground state (24 atoms, 72 k-points, further k-points of its own for the field's response): 19 s on 16 vCPUs (AMD EPYC).", "phono3py and FourPhonon, phonon Boltzmann transport with three-phonon scattering and randomly sampled four-phonon processes, after a fit of force constants to given forces (24 atoms, 210 three-phonon q-points): 5.3 min on 16 vCPUs (Intel Xeon).", "Together these used 5.2 vCPU-hours."]}}